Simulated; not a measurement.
{"formula": "ScNi4Ag", "space_group": "F-43m", "property": "magnetocrystalline anisotropy and orbital moments", "method": {"name": "r²SCAN with spin–orbit coupling, by second variation with a local stand-in for r²SCAN's exchange–correlation kernel in the spins' response", "program": "dft", "known_error": "We haven't tested its orbital moments against measurements."}, "notes": ["Orbital moments are means over a site's atoms, within atomic spheres, in second variation, and positive where parallel to the atom's spin.", "The finest k-mesh has 512 points, with 55 empty bands and a smearing of 0.1 eV."], "caution": "The crystal's structure or ground state is in some doubt; see the notes after the results.", "structure": {"cell": {"a": 6.771}, "sites": [["Sc", "4a", 0, 0, 0], ["Ni", "16e", 0.6247, 0.6247, 0.6247], ["Ag", "4c", 0.25, 0.25, 0.25]], "relaxed_in": "r²SCAN", "starting_structure": "a calculated one from the Open Quantum Materials Database"}, "values": {"anisotropy_constant_MJ_per_m3": null, "spin_magnetisation_T": 0.2, "orbital_moments_μB": {"spins along a": {"Sc": -0.002, "Ni": 0.033}}}, "ground_state": {"method": "r²SCAN", "program": "dft", "energy_above_hull_meV_per_atom": 1, "magnetic_order": "ferromagnetic"}, "notes_on_the_results": {"notes": ["Spin–orbit coupling is added to the collinear state by second variation. In r²SCAN the spin moments within atomic spheres are Sc −0.09, Ni 0.41 μB.", "The crystal and its order are cubic, so to second order in the coupling no direction is favoured. The fourth-order constant that is left isn't calculated. In a metal it is usually some hundredths of a MJ/m³, but can be much more where an atom has a large orbital moment.", "The remaining notes are on the crystal's structure and ground state.", "DFT often gives a metal weak moments that the real one lacks, so this one's may not be real."]}, "run_times": {"this_property": ["r²SCAN single point with force-theorem magnetic anisotropy (6 atoms, 8×8×8 k-mesh, spin-polarised): 45 s on 4 vCPUs (AMD EPYC)."]}}